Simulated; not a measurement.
{"formula": "C15H13CdN3O5S", "space_group": "P-1", "property": "relaxed structure and formation energy", "method": {"name": "r²SCAN+rVV10", "program": "dft", "known_error": "On molecular and organic crystals with hydrogen in our tests, none with a Hubbard U, it put 14 formation energies 0.1 eV per atom below their measured enthalpies, and made volumes 5% too small, on average. Its competing phases and elements may have used any of our builds. Put on one zero, their energies agreed within 0.13 meV per atom in nine of ten, but about one magnetic run in fifty ended in another state."}, "notes": ["The hull is built from a list of measured and predicted phases of these elements, in the same method. Most of those were relaxed by a learned potential and then loosely by DFT, which in a few left the potential's cell as it was.", "The formation energy leaves out zero-point energy, which matters with so much hydrogen.", "The cohesive energy is relative to free atoms, and not to free molecules.", "An organic compound can lie far above the hull and still keep, since its bonds change only over high barriers.", "The groups are judged by their atoms' distances, and leave out bonds to metals.", "A label such as N1 counts that element's sites, in the structure's order.", "The formation energy is relative to N₂ molecules, H₂ molecules, hcp Cd, graphite, O₂ molecules and orthorhombic S₈.", "Our list of phases has no other structure of this formula, so none was compared.", "In a crystal of molecules, the gap in r²SCAN+rVV10 was typically 35 to 45% narrower than by G₀W₀ in our tests."], "values": {"formation_energy_eV_per_atom": -0.318, "energy_above_hull_meV_per_atom": 212, "cohesive_energy_eV_per_atom": 5.03, "band_gap_eV": 2.84, "gap_is_direct": false, "least_direct_gap_eV": 2.89, "density_g_per_cm3": 2.06, "volume_Å3_per_atom": 9.73, "magnetic_order": "none", "covalent_groups_of_non_metals_per_formula_unit": {"C15H11N3": 1, "H2O": 1, "SO4": 1}, "dimensions_of_bonding": 0, "is_polar": false, "nearest_neighbours_Å": {"H–O": 0.97, "H–C": 1.08, "N–C": 1.33, "O–S": 1.46, "N–Cd": 2.32}, "neighbours": {"N1, N2 and N3": "2 C at 1.33 to 1.35 Å (119 to 121° apart) and 1 Cd at 2.32 to 2.36 Å", "H1, H2, H3, H6, H7, H8, H9, H10, H11, H12 and H13": "1 C at 1.08 to 1.09 Å", "H4 and H5": "1 O at 0.97 to 0.98 Å, facing 1 O at 1.80 to 1.84 Å (O–H···O 172 to 173°)", "Cd": "3 N (1 at 2.32 and 2 at 2.36 Å) and 4 O at 2.34 to 2.51 Å", "C1, C3, C12 and C15": "1 N at 1.33 to 1.35 Å and 2 C at 1.39 to 1.48 Å", "C2, C5, C6, C7, C8, C9, C10, C11 and C14": "1 H at 1.08 to 1.09 Å and 2 C at 1.39 Å (C–C–C 118 to 120°)", "C4 and C13": "1 H at 1.08 Å, 1 N at 1.33 Å and 1 C at 1.39 Å (N–C–C 123°)", "O1 and O4": "1 S at 1.49 to 1.50 Å and 1 Cd at 2.34 to 2.38 Å (S–O–Cd 99 to 101°)", "O2": "1 S at 1.46 Å", "O3": "1 S at 1.51 Å and 2 Cd at 2.49 and 2.51 Å", "O5": "2 H at 0.97 and 0.98 Å (106° apart)", "S": "4 O at 1.46 to 1.51 Å"}, "shortest_distances_of_other_pairs_Å": {"Cd–Cd": 3.98}, "lowest_mixture_of_other_formulas": [{"formula": "(NH4)2CO3·H2O", "space_group": "Pnma", "share_of_atoms": 0.447, "formation_energy_eV_per_atom": -0.855, "structure_is_from": "OQMD"}, {"formula": "C", "share_of_atoms": 0.355}, {"formula": "NH4CH2O2N", "space_group": "Ibam", "share_of_atoms": 0.145, "formation_energy_eV_per_atom": -0.731, "structure_is_from": "the Materials Project"}, {"formula": "CdS", "space_group": "P6_3mc", "share_of_atoms": 0.053, "formation_energy_eV_per_atom": -0.786, "structure_is_from": "the Materials Project"}], "energy_above_that_mixture_meV_per_atom": 212}, "structure": {"cell": {"a": 8.898, "b": 10.251, "c": 10.248, "alpha": 119.89, "beta": 102.38, "gamma": 101.21}, "sites": [["N", "2i", 0.0651, 0.1391, 0.4272], ["N", "2i", 0.2532, 1.0091, 0.7677], ["N", "2i", 0.4073, 0.7982, 0.7065], ["H", "2i", 0.0695, 0.7619, 0.2383], ["H", "2i", 0.123, 0.0791, 0.1129], ["H", "2i", 0.161, 0.345, 0.9299], ["H", "2i", 0.2286, 0.6195, 0.0867], ["H", "2i", 0.247, 0.6092, 0.2347], ["H", "2i", 0.2539, 0.3459, 0.6159], ["H", "2i", 0.2509, 0.8707, 0.0358], ["H", "2i", 0.2995, 0.3667, 0.3073], ["H", "2i", 0.3527, 0.9049, 0.4353], ["H", "2i", 0.3753, 0.713, 0.9609], ["H", "2i", 0.3937, 0.5635, 0.5797], ["H", "2i", 0.4515, 0.2074, 0.6351], ["H", "2i", 0.4547, 0.4612, 0.0916], ["Cd", "2i", 0.1204, 0.732, 0.5995], ["C", "2i", 0.0114, 0.9782, 0.3217], ["C", "2i", 0.1137, 0.8914, 0.3224], ["C", "2i", 0.1629, 0.1026, 0.79], ["C", "2i", 0.2195, 0.2167, 0.5341], ["C", "2i", 0.233, 0.2678, 0.9081], ["C", "2i", 0.2551, 0.1127, 0.1635], ["C", "2i", 0.2737, 0.9729, 0.4346], ["C", "2i", 0.3286, 0.1387, 0.5429], ["C", "2i", 0.3274, -0.0034, 0.1203], ["C", "2i", 0.3535, 0.274, 0.2734], ["C", "2i", 0.4001, 0.3332, 0.9988], ["C", "2i", 0.4148, 0.0708, 0.8526], ["C", "2i", 0.4777, 0.6872, 0.6645], ["C", "2i", 0.4938, 0.2354, 0.9702], ["C", "2i", 0.4982, 0.0454, 0.1876], ["O", "2i", 0.0142, 0.7168, 0.7874], ["O", "2i", 0.0868, 0.5592, 0.8901], ["O", "2i", 0.1169, 0.5107, 0.6383], ["O", "2i", 0.1521, 0.5682, 0.355], ["O", "2i", 0.3097, 0.6435, 0.1831], ["S", "2i", 0.0181, 0.5568, 0.7457]], "relaxed_in": "r²SCAN+rVV10", "before_relaxation": {"source": "a measured one from the Crystallography Open Database", "space_group": "P-1", "cell": {"a": 9.079, "b": 10.402, "c": 10.533, "alpha": 119.23, "beta": 105.12, "gamma": 99.54}, "sites": [["N", "2i", 0.0638, 0.1432, 0.4293], ["N", "2i", 0.2542, 0.9977, 0.7598], ["N", "2i", 0.4065, 0.7901, 0.7027], ["H", "2i", 0.075, 0.7929, 0.2527], ["H", "2i", 0.1475, 0.0997, 0.1205], ["H", "2i", 0.1764, 0.3183, 0.9082], ["H", "2i", 0.242, 0.621, 0.112], ["H", "2i", 0.247, 0.598, 0.218], ["H", "2i", 0.2566, 0.3248, 0.6023], ["H", "2i", 0.266, 0.9079, 0.0527], ["H", "2i", 0.3115, 0.3619, 0.3011], ["H", "2i", 0.3432, 0.9234, 0.4312], ["H", "2i", 0.3938, 0.7407, 0.9879], ["H", "2i", 0.4107, 0.576, 0.5917], ["H", "2i", 0.4359, 0.194, 0.6077], ["H", "2i", 0.4532, 0.4216, 0.0579], ["Cd", "2i", 0.1216, 0.7278, 0.5972], ["C", "2i", 0.0099, 0.9854, 0.3264], ["C", "2i", 0.1133, 0.9013, 0.3249], ["C", "2i", 0.1657, 0.0914, 0.78], ["C", "2i", 0.2196, 0.2164, 0.531], ["C", "2i", 0.2382, 0.2533, 0.8929], ["C", "2i", 0.2599, 0.1277, 0.1653], ["C", "2i", 0.2729, 0.979, 0.4306], ["C", "2i", 0.3281, 0.1392, 0.5355], ["C", "2i", 0.3303, 0.0134, 0.1248], ["C", "2i", 0.3567, 0.2831, 0.2722], ["C", "2i", 0.403, 0.3144, 0.9808], ["C", "2i", 0.4152, 0.0575, 0.8434], ["C", "2i", 0.4768, 0.681, 0.6644], ["C", "2i", 0.494, 0.218, 0.9554], ["C", "2i", 0.4987, 0.0582, 0.1932], ["O", "2i", 0.0224, 0.7078, 0.779], ["O", "2i", 0.1065, 0.5593, 0.8838], ["O", "2i", 0.1226, 0.511, 0.6384], ["O", "2i", 0.134, 0.5672, 0.3532], ["O", "2i", 0.3021, 0.6287, 0.1844], ["S", "2i", 0.0308, 0.5552, 0.7434]]}}, "measured": ["Measured at an unlisted temperature: a = 9.079 Å, b = 10.402 Å, c = 10.533 Å, α = 119.23°, β = 105.12° and γ = 99.54° (Tamasi and Cini, Dalton Transactions, 2003; COD 7012927). The relaxed volume is 5.8% smaller. In the measured cell, the relaxed fractional coordinates put every atom but H within 0.21 Å of its measured place, and every H within 0.39 Å. A measured place of H is often rough, above all where it was found with X-rays, which hardly see H and put it too near the atom that it is bonded to."], "notes_on_the_results": {"notes": ["DFT reaches this structure both by itself and after a learned potential has taken the relaxation's first steps. No distortion of lower symmetry was looked for, except any that an order of spins or orbitals brings, so the crystal may be unstable against one.", "Its volume ends 6% smaller than in the measured structure from which it began. The calculation leaves out thermal and zero-point expansion.", "Through its 3 N and 4 O, Cd shares edges with 1 Cd and 2 S. Through its 4 O, S shares edges with 2 Cd. That count leaves out C.", "The strongest bonds, judged by their lengths, form separate Cd₂C₃₀O₈N₆H₂₂S₂ and H₂O groups, and the shortest contact between those is H–O at 1.80 Å. Between atoms other than H it is O–O at 2.77 Å.", "No moments survive from a start with parallel spins.", "The band gap is indirect, from the zone-boundary point k = (0.5, −0.5, 0) to the zone-boundary point k = (0, 0.5, −0.5). The least direct gap lies at the zone-boundary point k = (0.5, −0.5, 0). Here k is in the reciprocal axes of the conventional cell."]}, "run_times": {"relaxation_and_ground_state": ["The learned potential PET-MAD, first guess at the structure, which DFT may not use (76 atoms): 44 s on 4 vCPUs (Intel Xeon).", "r²SCAN+rVV10 single point, 2 runs (76 atoms, spin-polarised): 25 s (16 k-points) and 28 s (18 k-points) on 16 vCPUs (Intel Xeon).", "r²SCAN+rVV10 relaxation, 3 runs (76 atoms): from 29 s (16 k-points, 13 steps) to 55 s (8 k-points, 11 steps) on 16 vCPUs, summing to 1.9 min.", "r²SCAN+rVV10 single point with band energies, 3 runs (76 atoms, 18 k-points): from 14 s (bands at 30 k-points) to 33 s (bands at 70 k-points) on 16 vCPUs, summing to 76 s.", "Together these used 68 vCPU-minutes."]}}